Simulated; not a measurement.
{"formula": "Rb2CaMnBr6", "space_group": "R-3", "property": "Bader charges", "method": {"name": "r²SCAN+U+rVV10 (U = 1.7 eV on Mn), with Bader's analysis of the density", "program": "our DFT code", "known_error": "In our tests on over 100 crystals, our DFT code's and VASP's mean charges of an element differed by 0.01 e in the median, and by about 0.3 e at most, in perchlorates, where our DFT code's match a calculation with all the electrons."}, "notes": ["A Bader charge is not an oxidation state: in a salt it's usually smaller, and in an alloy it also counts how the atoms share the space.", "Our own script averages the atoms' charges, and gives any maximum of the density on a bond between two like atoms of a non-metal or metalloid to those atoms.", "The remaining notes are on the crystal's structure and ground state.", "In our tests on five chlorides and bromides, the gap in r²SCAN with a U was up to 1.5 eV too narrow.", "r²SCAN+U+rVV10 can choose the wrong magnetic order, or give one to a crystal that really has none."], "structure": {"cell": {"a": 7.773, "c": 18.52}, "sites": [["Rb", "6c", 0, 0, 0.252], ["Ca", "3a", 0, 0, 0], ["Mn", "3b", 0, 0, 0.5], ["Br", "18f", 0.0118, 0.4481, 0.2482]], "relaxed_in": "r²SCAN+U+rVV10 (U = 1.7 eV on Mn)", "starting_structure": "a calculated one from the Alexandria database"}, "values": {"mean_charges_e": {"Rb": 0.87, "Ca": 1.55, "Mn": 1.38, "Br": -0.78}, "mean_basin_volumes_Å3": {"Rb": 30.0, "Ca": 13.3, "Mn": 12.0, "Br": 39.6}}, "ground_state": {"method": "r²SCAN+U+rVV10", "program": "our DFT code", "energy_above_hull_meV_per_atom": 21, "magnetic_order": "antiferromagnetic"}, "notes_on_the_results": {"notes": ["The remaining notes are on the crystal's structure and ground state.", "The spins lie 7.6 Å or more apart and hardly couple, so they would be paramagnetic at all but the lowest temperatures."]}, "run_times": {"this_property": ["Our DFT code, r²SCAN+U+rVV10 single point with Bader charges (20 atoms, 64 k-points, spin-polarised): 42 s on 16 vCPUs (Intel Xeon)."]}}